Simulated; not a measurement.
{"formula": "Er2CuGe4O12", "space_group": "P-1", "property": "band gap and magnetic moments under pressure", "method": {"name": "r²SCAN, from cells of slightly less and more volume with the shape and atoms relaxed, at 0 K", "program": "our DFT code", "known_error": "In our tests of r²SCAN on nine mostly stiff crystals without moments, the gap's dE/d ln V was on average 1.0 eV from the measured one and its dE/dP 7 meV per GPa, though a soft crystal's error per GPa can be many times that, and those tests say nothing of a magnet's slopes; none of those tests used our PAW files with 4f in the core."}, "notes": ["With 4f held in the core, the band edges are those of the other electrons, and the real crystal may have a 4f level between them.", "The remaining notes are on the crystal's structure and ground state.", "Er is calculated as trivalent, with its 4f electrons held in the core, so their moment and levels are left out. Its PAW file is pslibrary's, regenerated with an added f projector that was set by agreement with VASP.", "r²SCAN can choose the wrong magnetic order, or give one to a crystal that really has none."], "caution": "Some of these results are doubtful; see the notes after them.", "structure": {"cell": {"a": 4.923, "b": 7.14, "c": 7.844, "alpha": 66.59, "beta": 87.34, "gamma": 77.51}, "sites": [["Er", "2i", 0.0467, 0.7687, 0.4529], ["Cu", "1a", 0, 0, 0], ["Ge", "2i", 0.4197, 0.3821, 0.7932], ["Ge", "2i", 0.4612, 0.1644, 0.2247], ["O", "2i", 0.2169, 0.4235, 0.6024], ["O", "2i", 0.2257, 0.065, 0.3903], ["O", "2i", 0.2481, 0.0109, 0.7963], ["O", "2i", 0.2524, 0.7734, 0.1941], ["O", "2i", 0.2673, 0.3032, 0.0103], ["O", "2i", 0.409, 0.6574, 0.712]], "relaxed_in": "r²SCAN", "starting_structure": "a measured one from the Crystallography Open Database"}, "values": {"gap_slope_with_pressure_meV_per_GPa": 10.2, "gap_slope_with_log_volume_eV": -0.96, "least_direct_gap_slope_with_log_volume_eV": null, "log_moment_slope_with_log_volume": 0.03, "hydrostatic_bulk_modulus_GPa": 94.4}, "ground_state": {"method": "r²SCAN", "program": "our DFT code", "energy_above_hull_meV_per_atom": 29, "band_gap_eV": 1.94, "magnetic_order_without_4f_moments": "ferromagnetic", "kind_of_order_is_decided_in_this_method": false}, "notes_on_the_results": {"notes": ["With 2% less and more volume (steps of 0.02 in ln V), and the shape and atoms relaxed, in the same magnetic order, the pressure changes by +1.84 and −1.94 GPa, which is a bulk modulus of 94.4 GPa. Each 1% of volume changes a by 0.41%, b by 0.36% and c by 0.48%, and the angles too.", "The r²SCAN gap changes by +17 meV when squeezed and by −22 meV when stretched, so dE/d ln V is −0.96 eV and dE/dP is 10.2 meV per GPa.", "The least direct gap changes by +37 meV when squeezed and by −66 meV when stretched. Those make no single slope. The squeezed side alone gives a dE/d ln V of −1.84 eV and the stretched side −3.29, and neither counts as a result.", "The integral of the spin density's size, which is 0.06 μB per atom, changes by −0.06% when squeezed and by +0.08% when stretched, so d ln m/d ln V is 0.03. The net moment doesn't change.", "A slope of under 1 eV in the volume is within the method's error, so even its sign is unsure.", "The remaining notes are on the crystal's structure and ground state.", "The magnetic order is undecided, since the lowest states are too close to rank with confidence.", "The gap depends on the order: in r²SCAN and on the same k-points, another state, with opposed spins and no net moment, has a gap that is 0.08 eV wider.", "Without a U, the gap in r²SCAN of a compound with moments on an open d shell can be several times too narrow."]}, "run_times": {"this_property": ["Our DFT code, r²SCAN relaxation in a fixed cell, 11 runs (19 atoms, 160 k-points, spin-polarised): from 47 s (3 steps) to 1.7 min (5 steps) on 16 vCPUs (AMD EPYC), summing to 14 min.", "Our DFT code, r²SCAN single point with band energies, 3 runs (19 atoms, 160 k-points, bands at 66 k-points, spin-polarised): 33 to 50 s each on 16 vCPUs (AMD EPYC), summing to 2.0 min.", "Together these used 4.2 vCPU-hours."]}}